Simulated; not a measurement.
{"formula": "Nb5Te4", "space_group": "I4/m", "property": "phonon-limited electrical resistivity", "method": {"name": "An attempt at harmonic phonons and their coupling to the electrons by linear response in r²SCAN, without spin–orbit coupling, and then at the Boltzmann equation, whose result our own script scales to the converged plasma energy", "program": "dft", "known_error": "In our tests, several metals that have been made had an imaginary phonon in PBEsol, and of the 48 that didn't, three had one in r²SCAN."}, "notes": ["The DFT code relaxed the crystal again in r²SCAN, where its volume is the same. Linear response gave its harmonic phonons and their coupling to the electrons, on a mesh that stands for a supercell 11 Å wide. The electrons' smearing of 0.4 eV, with which the phonons were calculated, can hide a weak charge-density wave. For the sums over the Fermi surface, the phonons and their coupling were interpolated onto a much denser mesh.", "The remaining notes are on the crystal's structure and ground state.", "A real form can lie above another if it is made at high pressure or temperature. DFT can also misrank two forms, as r²SCAN puts rutile above anatase, and hcp Co above bcc."], "caution": "Some of these results are doubtful; see the notes after them.", "structure": {"cell": {"a": 10.377, "c": 3.709}, "sites": [["Nb", "2a", 0, 0, 0], ["Nb", "8h", 0.3131, 0.382, 0], ["Te", "8h", 0.0624, 0.2844, 0]], "relaxed_in": "r²SCAN", "starting_structure": "a measured one from the Crystallography Open Database"}, "values": {"resistivity_300K_microohm_cm": null}, "ground_state": {"method": "r²SCAN", "program": "dft", "energy_above_hull_meV_per_atom": 17, "magnetic_order": "none"}, "notes_on_the_results": {"notes": ["No value is given. In r²SCAN it has an imaginary harmonic phonon, of 6.7i meV at q = (0.5, 0, 0.5) in the reciprocal axes of the cell that is given. The crystal may distort, or be held by its atoms' own motion, or the functional may be wrong. In that phonon, Nb has 69% of the atoms' mean square displacement and Te 31%. That displacement is 69% along c and 31% in the plane of a and b. Of the mean square motion between Nb and its nearest neighbours (Te and Nb), 22% is along the bonds and the rest across them. There were 2 runs, in which the phonons' mesh, the k-points and the Fermi surface's mesh stood for supercells of the following widths. At 11, 33 and 82 Å, some phonons came out imaginary between the calculated wavevectors, and λ was 0.64. At 18, 37 and 92 Å, a calculated phonon was imaginary, at 6.7i meV. The last run that gave numbers is the one at 11, 33 and 82 Å.", "The run's numbers follow all the same. They may be far off.", "By the Boltzmann equation, phonons give a perfect crystal 107 μΩ cm at 300 K, as the inverse of its mean conductivity. It is 115 in the plane of a and b, and 94.5 along c.", "Carriers, in r²SCAN: a plasma energy of 2.80 eV, 0.53 states per eV per atom at the Fermi level, and a root mean square speed of 0.36 × 10⁶ m/s. The plasma energy is a root mean square over directions. It is 2.54 in the plane of a and b, and 3.25 along c. The density of states is averaged over much less than 0.1 eV, and a mean over that range differs from it.", "Scattering: λ = 0.64, and λ_tr = 0.73 with each collision counted by how much it turns the current. Half of λ_tr comes from phonons under 10.5 meV. The lifetime, by Drude's formula, is 5.84 fs.", "In μΩ cm, the resistivity is 1207 λ_tr over the square of the plasma energy in eV, times 0.97 for how fully 300 K excites the phonons, and times 0.97 for the rest: the current favours the states that scatter least, and the bands change within kT of the Fermi level. With only the temperature and the phonons' excitation changed, as in Ziman's formula, it rises by 0.351% per K at 300 K, and falls to 20.5 μΩ cm at 77 K, where that formula errs high. Half of the resistivity at 77 K comes from phonons under 7.6 meV.", "The mean free path, weighted by the current, is 2.71 nm. That is so short that a real crystal's resistivity would begin to saturate, below this value. A square wire 8 nm wide along c, the best of three directions at right angles, would have 114 μΩ cm, if its walls scatter every electron diffusely. Wires in other directions may differ: in our two tests on cubic metals, they gave up to 7% more in NiAl, and about twice as much in ReO₃.", "By Drude's formula, the resistivity is scaled from the plasma energy on the Fermi surface's mesh to the converged one. The mean free path isn't scaled, and its change with the mesh isn't given. With an eighth of the points on the mesh for the Fermi surface, the resistivity comes out within 1%, and the wire's differs by 1%. The full mesh's density of states is within 3% of the converged one. These numbers are from the run at 11, 33 and 82 Å. The phonons were calculated directly at none of the wavevectors that would double the primitive cell, so an instability there could be missed. The usual correction of the interpolated phonons, from a finer mesh of k-points, couldn't be had, so they are interpolated plainly, which can put λ a fifth or more off.", "The remaining notes are on the crystal's structure and ground state.", "The crystal lies 17 meV per atom above another structure of this formula, one from the Materials Project in space group I4/m too, with much the same sites but 8% larger in volume."]}, "run_times": {"this_property": ["r²SCAN single point (9 atoms, 48 k-points): 7 s on 4 vCPUs (AMD EPYC).", "r²SCAN single point (9 atoms, 648 k-points): 11 s on 16 vCPUs (AMD EPYC).", "r²SCAN relaxation (9 atoms, 180 k-points, 2 steps): 6 s on 16 vCPUs (AMD EPYC).", "r²SCAN DFPT electron–phonon coupling with its ground state, Boltzmann resistivity and Eliashberg equations (9 atoms, 9×9×9 k-mesh, 3×3×3 q-mesh, 22×22×22 fine k- and q-mesh): 2.7 h on 60 vCPUs (Intel Xeon).", "r²SCAN DFPT electron–phonon coupling with its ground state, Boltzmann resistivity and Eliashberg equations, stopped early after an imaginary phonon (9 atoms, 192 k-points, 24-point q-mesh): 3.0 min on 60 vCPUs (Intel Xeon).", "Together these used 168 vCPU-hours."]}}